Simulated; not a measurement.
{"material": "amorphous Al₀.₈Nb₀.₂O₁.₇ on 4H-SiC", "family": "amorphous insulators on GaN and silicon carbide", "design": {"channel": "4H-SiC", "host": "Al", "guest": "Nb", "share": 0.2, "nitrogen": 0}, "what": "one periodic stack of amorphous Al₀.₈Nb₀.₂O₁.₇ and 4H-SiC(0001), with two interfaces", "formula": "Al32Nb8C120H24O80Si120", "method": "Quenched from the melt with the learned potential PET-MAD, and partly relaxed in r²SCAN with the channel's inner planes held. The barriers use this stack's line-up, HSE06 edges for the channel, and dielectric-dependent PBE0 edges for the vibrating glass. The channel is two mirrored halves, whose backs are capped with hydrogen and face each other across a gap.", "check_against_measurements": {"summary": "Barriers for holes were compared with 18 photoemission values from three groups, mostly of simple oxides on GaN. A change of insulator within one group's values was 0.63 eV off, against 1.03 eV for predicting no change, but among the metal oxides alone it was hardly better than predicting no change. Barriers for electrons failed the same check (1.6 eV off, no better than no change), and oxynitrides, the interface's own dipole and the other properties are unchecked.", "properties": {"barrier for holes": {"bar": "missed, with an error in a change of 0.63 eV, where 0.5 was allowed and predicting no change gives 1.03", "least_change_taken_as_resolved": "0.65 eV"}}, "failed": {"barrier for electrons": "an error in a change of 1.63 eV, against a bar of 0.50 and 1.60 for predicting no change"}}, "known_limit": "Against 12 measured cases on GaN and SiC, ten of this method's conduction edges were within about 0.8 eV, as often high as low. MgO's was about 3 eV too low, and that of an oxide of Al and Ti 1.5 eV too high. So a change in the barrier for electrons between insulators was no better than predicting none.", "caveats": ["By our own rule, a cell is partly crystallised if its cations' strongest Bragg peak is over half a perfect crystal's. Glassy ones have 0.15 to 0.4 of it, and some lie between.", "The hybrid's gaps of these glasses can miss those of real films by about 2 eV either way. Silica's is 9.9 eV against a measured 8.9 (Afanas'ev and Stesmans, 2000), and MgO's barriers on GaN are 2.3 eV for holes and 0.1 for electrons, against a measured 1.2 and 2.8 (Supardan and colleagues, 2019)."], "against_photoemission": "This very pair wasn't compared. In the check's Al₂O₃ on 4H-SiC, the insulator's conduction edge over the channel's valence edge is 0.82 eV below one group's measured value, and the barrier for holes is 0.71 eV above one group's measured value. This design may miss by another amount.", "quench_ps": 13.8, "partly_crystallised": false, "strongest_bragg_peak_of_the_cations": 0.286, "barriers_ev": {"electrons": 0.267, "holes": 3.265}, "r2scan_gap_at_one_k_point_ev": 1.722, "largest_force_left_ev_angstrom": 0.315, "structure_from_learned_potential": {"lattice_angstrom": [[9.228, 5.328, 0.0], [-9.228, 5.328, 0.0], [0.0, 0.0, 45.005]], "sites_fractional": [["Si", 0.9989, 0.4989, 0.6086], ["Si", 0.1655, 0.8304, 0.6049], ["Si", 0.9998, 0.001, 0.6078], ["Si", 0.1681, 0.335, 0.61], ["Si", 0.3303, 0.6636, 0.6085], ["Si", 0.3326, 0.1645, 0.6081], ["Si", 0.4984, 0.4969, 0.6086], ["Si", 0.6628, 0.8317, 0.6116], ["Si", 0.4928, 0.9982, 0.6114], ["Si", 0.6696, 0.3383, 0.608], ["Si", 0.8384, 0.6779, 0.6118], ["Si", 0.8345, 0.1661, 0.6087], ["C", 0.1647, 0.6627, 0.5937], ["C", 0.3325, 0.0002, 0.5939], ["C", 0.1679, 0.1692, 0.5954], ["C", 0.3326, 0.4979, 0.5946], ["C", 0.4981, 0.8344, 0.5964], ["C", 0.5, 0.3315, 0.5947], ["C", 0.6662, 0.6668, 0.5965], ["C", 0.83, 0.9972, 0.5951], ["C", 0.665, 0.1662, 0.5966], ["C", 0.8349, 0.5061, 0.5958], ["C", 0.0007, 0.8361, 0.5939], ["C", 0.0016, 0.3333, 0.5949], ["Si", 0.1662, 0.6652, 0.5524], ["Si", 0.3338, 0.0005, 0.5525], ["Si", 0.1669, 0.1675, 0.5531], ["Si", 0.3328, 0.4994, 0.553], ["Si", 0.5001, 0.8339, 0.5539], ["Si", 0.5, 0.3331, 0.5528], ["Si", 0.6668, 0.6671, 0.554], ["Si", 0.832, 0.9989, 0.5533], ["Si", 0.666, 0.166, 0.5537], ["Si", 0.8336, 0.5017, 0.5535], ["Si", 0.9993, 0.8335, 0.5526], ["Si", 0.0008, 0.3335, 0.5531], ["C", 0.1667, 0.5, 0.5391], ["C", 0.3333, 0.8333, 0.5391], ["C", 0.1667, 1.0, 0.5391], ["C", 0.3333, 0.3333, 0.5391], ["C", 0.5, 0.6667, 0.5391], ["C", 0.5, 0.1667, 0.5391], ["C", 0.6667, 0.5, 0.5391], ["C", 0.8333, 0.8333, 0.5391], ["C", 0.6667, 1.0, 0.5391], ["C", 0.8333, 0.3333, 0.5391], ["C", 0.0, 0.6667, 0.5391], ["C", 0.0, 0.1667, 0.5391], ["Si", 0.1667, 0.5, 0.497], ["Si", 0.3333, 0.8333, 0.497], ["Si", 0.1667, 1.0, 0.497], ["Si", 0.3333, 0.3333, 0.497], ["Si", 0.5, 0.6667, 0.497], ["Si", 0.5, 0.1667, 0.497], ["Si", 0.6667, 0.5, 0.497], ["Si", 0.8333, 0.8333, 0.497], ["Si", 0.6667, 1.0, 0.497], ["Si", 0.8333, 0.3333, 0.497], ["Si", 0.0, 0.6667, 0.497], ["Si", 0.0, 0.1667, 0.497], ["C", 0.1667, 0.6667, 0.483], ["C", 0.3333, 0.0, 0.483], ["C", 0.1667, 0.1667, 0.483], ["C", 0.3333, 0.5, 0.483], ["C", 0.5, 0.8333, 0.483], ["C", 0.5, 0.3333, 0.483], ["C", 0.6667, 0.6667, 0.483], ["C", 0.8333, 0.0, 0.483], ["C", 0.6667, 0.1667, 0.483], ["C", 0.8333, 0.5, 0.483], ["C", 0.0, 0.8333, 0.483], ["C", 0.0, 0.3333, 0.483], ["Si", 0.1667, 0.6667, 0.4411], ["Si", 0.3333, 0.0, 0.4411], ["Si", 0.1667, 0.1667, 0.4411], ["Si", 0.3333, 0.5, 0.4411], ["Si", 0.5, 0.8333, 0.4411], ["Si", 0.5, 0.3333, 0.4411], ["Si", 0.6667, 0.6667, 0.4411], ["Si", 0.8333, 0.0, 0.4411], ["Si", 0.6667, 0.1667, 0.4411], ["Si", 0.8333, 0.5, 0.4411], ["Si", 0.0, 0.8333, 0.4411], ["Si", 0.0, 0.3333, 0.4411], ["C", 1.0, 0.5, 0.4272], ["C", 0.1667, 0.8333, 0.4272], ["C", 0.0, 0.0, 0.4272], ["C", 0.1667, 0.3333, 0.4272], ["C", 0.3333, 0.6667, 0.4272], ["C", 0.3333, 0.1667, 0.4272], ["C", 0.5, 0.5, 0.4272], ["C", 0.6667, 0.8333, 0.4272], ["C", 0.5, 1.0, 0.4272], ["C", 0.6667, 0.3333, 0.4272], ["C", 0.8333, 0.6667, 0.4272], ["C", 0.8333, 0.1667, 0.4272], ["Si", 1.0, 0.5, 0.3851], ["Si", 0.1667, 0.8333, 0.3851], ["Si", 0.0, 0.0, 0.3851], ["Si", 0.1667, 0.3333, 0.3851], ["Si", 0.3333, 0.6667, 0.3851], ["Si", 0.3333, 0.1667, 0.3851], ["Si", 0.5, 0.5, 0.3851], ["Si", 0.6667, 0.8333, 0.3851], ["Si", 0.5, 1.0, 0.3851], ["Si", 0.6667, 0.3333, 0.3851], ["Si", 0.8333, 0.6667, 0.3851], ["Si", 0.8333, 0.1667, 0.3851], ["C", 0.1667, 0.6667, 0.3711], ["C", 0.3333, 0.0, 0.3711], ["C", 0.1667, 0.1667, 0.3711], ["C", 0.3333, 0.5, 0.3711], ["C", 0.5, 0.8333, 0.3711], ["C", 0.5, 0.3333, 0.3711], ["C", 0.6667, 0.6667, 0.3711], ["C", 0.8333, 0.0, 0.3711], ["C", 0.6667, 0.1667, 0.3711], ["C", 0.8333, 0.5, 0.3711], ["C", 0.0, 0.8333, 0.3711], ["C", 0.0, 0.3333, 0.3711], ["H", 0.1667, 0.6667, 0.3473], ["H", 0.3333, 0.0, 0.3473], ["H", 0.1667, 0.1667, 0.3473], ["H", 0.3333, 0.5, 0.3473], ["H", 0.5, 0.8333, 0.3473], ["H", 0.5, 0.3333, 0.3473], ["H", 0.6667, 0.6667, 0.3473], ["H", 0.8333, 0.0, 0.3473], ["H", 0.6667, 0.1667, 0.3473], ["H", 0.8333, 0.5, 0.3473], ["H", 0.0, 0.8333, 0.3473], ["H", 0.0, 0.3333, 0.3473], ["Si", 0.998, 0.5047, 0.001], ["Si", 0.1609, 0.837, 0.9994], ["Si", 0.9984, 0.0075, 0.9999], ["Si", 0.1636, 0.3371, 0.0006], ["Si", 0.3304, 0.6691, 0.9987], ["Si", 0.3328, 0.1696, 0.9989], ["Si", 0.502, 0.5082, 0.9975], ["Si", 0.6699, 0.8363, 0.0004], ["Si", 0.498, 0.0039, 0.9992], ["Si", 0.6702, 0.3395, 0.9999], ["Si", 0.8291, 0.669, 0.9994], ["Si", 0.8264, 0.1691, 0.002], ["C", 0.1651, 0.6706, 0.0137], ["C", 0.3305, 0.0016, 0.0134], ["C", 0.1671, 0.172, 0.0137], ["C", 0.3322, 0.5024, 0.0128], ["C", 0.4987, 0.8355, 0.0124], ["C", 0.5013, 0.3387, 0.012], ["C", 0.6656, 0.6681, 0.0146], ["C", 0.8324, 0.0057, 0.0148], ["C", 0.663, 0.1708, 0.0146], ["C", 0.8334, 0.5053, 0.0141], ["C", 0.9948, 0.8373, 0.0132], ["C", 0.9971, 0.3366, 0.0144], ["Si", 0.1667, 0.6676, 0.0557], ["Si", 0.3328, 0.0001, 0.0554], ["Si", 0.167, 0.1677, 0.0558], ["Si", 0.3336, 0.5004, 0.0553], ["Si", 0.4994, 0.8334, 0.0552], ["Si", 0.5003, 0.3345, 0.055], ["Si", 0.6665, 0.6665, 0.0559], ["Si", 0.8332, 0.0007, 0.0562], ["Si", 0.6657, 0.1672, 0.0563], ["Si", 0.8333, 0.5011, 0.0561], ["Si", 0.9987, 0.834, 0.0555], ["Si", 0.9998, 0.3339, 0.0564], ["C", 0.1667, 0.5, 0.0698], ["C", 0.3333, 0.8333, 0.0698], ["C", 0.1667, 1.0, 0.0698], ["C", 0.3333, 0.3333, 0.0698], ["C", 0.5, 0.6667, 0.0698], ["C", 0.5, 0.1667, 0.0698], ["C", 0.6667, 0.5, 0.0698], ["C", 0.8333, 0.8333, 0.0698], ["C", 0.6667, 1.0, 0.0698], ["C", 0.8333, 0.3333, 0.0698], ["C", 0.0, 0.6667, 0.0698], ["C", 0.0, 0.1667, 0.0698], ["Si", 0.1667, 0.5, 0.1119], ["Si", 0.3333, 0.8333, 0.1119], ["Si", 0.1667, 1.0, 0.1119], ["Si", 0.3333, 0.3333, 0.1119], ["Si", 0.5, 0.6667, 0.1119], ["Si", 0.5, 0.1667, 0.1119], ["Si", 0.6667, 0.5, 0.1119], ["Si", 0.8333, 0.8333, 0.1119], ["Si", 0.6667, 1.0, 0.1119], ["Si", 0.8333, 0.3333, 0.1119], ["Si", 0.0, 0.6667, 0.1119], ["Si", 0.0, 0.1667, 0.1119], ["C", 0.1667, 0.6667, 0.1259], ["C", 0.3333, 0.0, 0.1259], ["C", 0.1667, 0.1667, 0.1259], ["C", 0.3333, 0.5, 0.1259], ["C", 0.5, 0.8333, 0.1259], ["C", 0.5, 0.3333, 0.1259], ["C", 0.6667, 0.6667, 0.1259], ["C", 0.8333, 0.0, 0.1259], ["C", 0.6667, 0.1667, 0.1259], ["C", 0.8333, 0.5, 0.1259], ["C", 0.0, 0.8333, 0.1259], ["C", 0.0, 0.3333, 0.1259], ["Si", 0.1667, 0.6667, 0.1679], ["Si", 0.3333, 0.0, 0.1679], ["Si", 0.1667, 0.1667, 0.1679], ["Si", 0.3333, 0.5, 0.1679], ["Si", 0.5, 0.8333, 0.1679], ["Si", 0.5, 0.3333, 0.1679], ["Si", 0.6667, 0.6667, 0.1679], ["Si", 0.8333, 0.0, 0.1679], ["Si", 0.6667, 0.1667, 0.1679], ["Si", 0.8333, 0.5, 0.1679], ["Si", 0.0, 0.8333, 0.1679], ["Si", 0.0, 0.3333, 0.1679], ["C", 1.0, 0.5, 0.1817], ["C", 0.1667, 0.8333, 0.1817], ["C", 0.0, 0.0, 0.1817], ["C", 0.1667, 0.3333, 0.1817], ["C", 0.3333, 0.6667, 0.1817], ["C", 0.3333, 0.1667, 0.1817], ["C", 0.5, 0.5, 0.1817], ["C", 0.6667, 0.8333, 0.1817], ["C", 0.5, 1.0, 0.1817], ["C", 0.6667, 0.3333, 0.1817], ["C", 0.8333, 0.6667, 0.1817], ["C", 0.8333, 0.1667, 0.1817], ["Si", 1.0, 0.5, 0.2238], ["Si", 0.1667, 0.8333, 0.2238], ["Si", 0.0, 0.0, 0.2238], ["Si", 0.1667, 0.3333, 0.2238], ["Si", 0.3333, 0.6667, 0.2238], ["Si", 0.3333, 0.1667, 0.2238], ["Si", 0.5, 0.5, 0.2238], ["Si", 0.6667, 0.8333, 0.2238], ["Si", 0.5, 1.0, 0.2238], ["Si", 0.6667, 0.3333, 0.2238], ["Si", 0.8333, 0.6667, 0.2238], ["Si", 0.8333, 0.1667, 0.2238], ["C", 0.1667, 0.6667, 0.2378], ["C", 0.3333, 0.0, 0.2378], ["C", 0.1667, 0.1667, 0.2378], ["C", 0.3333, 0.5, 0.2378], ["C", 0.5, 0.8333, 0.2378], ["C", 0.5, 0.3333, 0.2378], ["C", 0.6667, 0.6667, 0.2378], ["C", 0.8333, 0.0, 0.2378], ["C", 0.6667, 0.1667, 0.2378], ["C", 0.8333, 0.5, 0.2378], ["C", 0.0, 0.8333, 0.2378], ["C", 0.0, 0.3333, 0.2378], ["H", 0.1667, 0.6667, 0.2616], ["H", 0.3333, 0.0, 0.2616], ["H", 0.1667, 0.1667, 0.2616], ["H", 0.3333, 0.5, 0.2616], ["H", 0.5, 0.8333, 0.2616], ["H", 0.5, 0.3333, 0.2616], ["H", 0.6667, 0.6667, 0.2616], ["H", 0.8333, 0.0, 0.2616], ["H", 0.6667, 0.1667, 0.2616], ["H", 0.8333, 0.5, 0.2616], ["H", 0.0, 0.8333, 0.2616], ["H", 0.0, 0.3333, 0.2616], ["O", 0.412, 0.0796, 0.6976], ["O", 0.8842, 0.7478, 0.767], ["O", 0.266, 0.2181, 0.9056], ["O", 0.6009, 0.5794, 0.7502], ["O", 0.7675, 0.9159, 0.7464], ["O", 0.9796, 0.5254, 0.7954], ["O", 0.6063, 0.3395, 0.8572], ["O", 0.821, 0.1725, 0.9646], ["O", 0.993, 0.9158, 0.9076], ["Nb", 0.3331, 0.6738, 0.856], ["Al", 0.0832, 0.8452, 0.9293], ["O", 0.0028, 0.0153, 0.644], ["Nb", 0.0794, 0.1052, 0.893], ["O", 0.8267, 0.7755, 0.8503], ["O", 0.9445, 0.2627, 0.6956], ["Al", 0.8596, 0.8042, 0.8099], ["O", 0.3293, 0.1694, 0.9634], ["Al", 0.6615, 0.2581, 0.8874], ["Al", 0.9238, 0.8643, 0.6742], ["O", 0.4784, 0.6271, 0.8632], ["O", 0.1711, 0.8174, 0.6406], ["O", 0.5885, 0.1021, 0.7485], ["Al", 0.5367, 0.1842, 0.7743], ["Al", 0.7642, 0.7483, 0.7397], ["Al", 0.8144, 0.033, 0.7765], ["O", 0.2729, 0.3501, 0.7493], ["O", 0.9873, 0.4874, 0.6448], ["O", 0.057, 0.8366, 0.811], ["O", 0.6491, 0.2808, 0.8052], ["Al", 0.9969, 0.1701, 0.6651], ["O", 0.4327, 0.7571, 0.7611], ["Al", 0.5341, 0.8177, 0.7938], ["O", 0.6298, 0.8081, 0.9119], ["O", 0.9064, 0.22, 0.8294], ["Al", 0.361, 0.5246, 0.6633], ["O", 0.7096, 0.9346, 0.8629], ["O", 0.1324, 0.3388, 0.9627], ["O", 0.1697, 0.3331, 0.6484], ["Al", 0.4558, 0.418, 0.7347], ["O", 0.8214, 0.4109, 0.9063], ["O", 0.8162, 0.6481, 0.9621], ["O", 0.1419, 0.5028, 0.7394], ["Al", 0.5745, 0.0767, 0.7112], ["O", 0.9281, 0.1816, 0.752], ["O", 0.1678, 0.733, 0.8692], ["Al", 0.2213, 0.0034, 0.8158], ["O", 0.3194, 0.0396, 0.8515], ["O", 0.6175, 0.1164, 0.8558], ["O", 0.1097, 0.3424, 0.7965], ["Al", 0.0064, 0.6934, 0.7832], ["O", 0.476, 0.474, 0.6446], ["Al", 0.6145, 0.9485, 0.8944], ["O", 0.4705, 0.3693, 0.6985], ["O", 0.536, 0.2165, 0.9168], ["Al", 0.7432, 0.4347, 0.8286], ["O", 0.5168, 0.5335, 0.9617], ["Nb", 0.0128, 0.5453, 0.8853], ["Nb", 0.2635, 0.6979, 0.7397], ["Al", 0.8456, 0.0686, 0.718], ["O", 0.4264, 0.8554, 0.8827], ["O", 0.4393, 0.4443, 0.8047], ["O", 0.6595, 0.8292, 0.6476], ["O", 0.7637, 0.7656, 0.6999], ["Al", 0.6169, 0.7929, 0.6857], ["O", 0.1327, 0.5021, 0.9081], ["Al", 0.0478, 0.17, 0.8174], ["O", 0.1404, 0.833, 0.9641], ["O", 0.6573, 0.9742, 0.7009], ["O", 0.9956, 0.5039, 0.963], ["O", 0.0962, 0.89, 0.689], ["Al", 0.1557, 0.5076, 0.9469], ["O", 0.001, 0.0341, 0.964], ["Al", 0.297, 0.9147, 0.8794], ["O", 0.4643, 0.9993, 0.6472], ["Nb", 0.5044, 0.2597, 0.6723], ["O", 0.4003, 0.0711, 0.8007], ["O", 0.3407, 0.1627, 0.6456], ["O", 0.9118, 0.9964, 0.8031], ["O", 0.321, 0.6416, 0.644], ["O", 0.1619, 0.7657, 0.7597], ["Al", 0.508, 0.1685, 0.8346], ["O", 0.3064, 0.6491, 0.9627], ["Al", 0.6498, 0.1713, 0.9439], ["O", 0.0786, 0.1227, 0.8528], ["Al", 0.9725, 0.1687, 0.9495], ["O", 0.4615, 0.2859, 0.7594], ["O", 0.1559, 0.5047, 0.8482], ["Al", 0.8459, 0.5154, 0.9415], ["O", 0.9909, 0.6618, 0.9163], ["Nb", 0.2635, 0.9051, 0.6757], ["O", 0.7031, 0.3473, 0.9628], ["O", 0.6935, 0.8336, 0.9654], ["Al", 0.1026, 0.3415, 0.757], ["Al", 0.651, 0.6871, 0.9418], ["O", 0.2954, 0.7846, 0.7011], ["O", 0.6984, 0.6216, 0.9077], ["Al", 0.329, 0.2986, 0.7833], ["Al", 0.3587, 0.1516, 0.9269], ["O", 0.7551, 0.5844, 0.8104], ["O", 0.8543, 0.1761, 0.6446], ["O", 0.9145, 0.519, 0.7028], ["O", 0.8615, 0.7172, 0.6467], ["O", 0.4528, 0.629, 0.6945], ["Nb", 0.8715, 0.38, 0.6784], ["O", 0.2595, 0.9642, 0.9133], ["O", 0.6537, 0.7512, 0.7998], ["O", 0.9535, 0.0365, 0.6936], ["O", 0.394, 0.7644, 0.8208], ["O", 0.6669, 0.2468, 0.6925], ["Al", 0.6031, 0.5707, 0.7911], ["Al", 0.0119, 0.4155, 0.8198], ["O", 0.9794, 0.1833, 0.9113], ["O", 0.6722, 0.3538, 0.6451], ["O", 0.6641, 0.0041, 0.7999], ["O", 0.1969, 0.1469, 0.8019], ["Nb", 0.6806, 0.727, 0.8768], ["Al", 0.7349, 0.0705, 0.8368], ["O", 0.8982, 0.4566, 0.8495], ["O", 0.6942, 0.12, 0.9096], ["O", 0.514, 0.0266, 0.9635]]}, "structure_after_r2scan": {"lattice_angstrom": [[9.228, 5.328, 0.0], [-9.228, 5.328, 0.0], [0.0, 0.0, 45.005]], "sites_fractional": [["Si", 0.9989, 0.4977, 0.6092], ["Si", 0.1679, 0.8308, 0.6058], ["Si", 0.002, 1.0, 0.6078], ["Si", 0.1695, 0.3342, 0.6091], ["Si", 0.3306, 0.6633, 0.6089], ["Si", 0.3342, 0.1656, 0.6075], ["Si", 0.5002, 0.4995, 0.6089], ["Si", 0.6643, 0.8287, 0.6116], ["Si", 0.4979, 0.0011, 0.6103], ["Si", 0.67, 0.3364, 0.6079], ["Si", 0.8389, 0.6752, 0.611], ["Si", 0.8368, 0.1648, 0.6092], ["C", 0.1651, 0.6627, 0.5943], ["C", 0.3339, 0.9999, 0.5941], ["C", 0.1684, 0.168, 0.595], ["C", 0.3336, 0.4989, 0.5944], ["C", 0.4995, 0.8338, 0.5969], ["C", 0.5016, 0.3331, 0.5948], ["C", 0.668, 0.6663, 0.596], ["C", 0.8315, 0.9959, 0.5956], ["C", 0.6688, 0.1668, 0.5962], ["C", 0.8351, 0.5044, 0.596], ["C", 0.0031, 0.8353, 0.5942], ["C", 0.002, 0.3328, 0.5951], ["Si", 0.1661, 0.6651, 0.5527], ["Si", 0.3337, 0.0001, 0.5525], ["Si", 0.167, 0.1672, 0.5529], ["Si", 0.333, 0.4996, 0.5529], ["Si", 0.5002, 0.8336, 0.5539], ["Si", 0.5004, 0.3336, 0.5529], ["Si", 0.6671, 0.6668, 0.5537], ["Si", 0.8322, 0.9986, 0.5534], ["Si", 0.6669, 0.1661, 0.5535], ["Si", 0.8336, 0.5013, 0.5535], ["Si", 0.9999, 0.8334, 0.5527], ["Si", 0.0008, 0.3335, 0.5532], ["C", 0.1667, 0.5, 0.5391], ["C", 0.3333, 0.8333, 0.5391], ["C", 0.1667, 1.0, 0.5391], ["C", 0.3333, 0.3333, 0.5391], ["C", 0.5, 0.6667, 0.5391], ["C", 0.5, 0.1667, 0.5391], ["C", 0.6667, 0.5, 0.5391], ["C", 0.8333, 0.8333, 0.5391], ["C", 0.6667, 1.0, 0.5391], ["C", 0.8333, 0.3333, 0.5391], ["C", 0.0, 0.6667, 0.5391], ["C", 0.0, 0.1667, 0.5391], ["Si", 0.1667, 0.5, 0.497], ["Si", 0.3333, 0.8333, 0.497], ["Si", 0.1667, 1.0, 0.497], ["Si", 0.3333, 0.3333, 0.497], ["Si", 0.5, 0.6667, 0.497], ["Si", 0.5, 0.1667, 0.497], ["Si", 0.6667, 0.5, 0.497], ["Si", 0.8333, 0.8333, 0.497], ["Si", 0.6667, 1.0, 0.497], ["Si", 0.8333, 0.3333, 0.497], ["Si", 0.0, 0.6667, 0.497], ["Si", 0.0, 0.1667, 0.497], ["C", 0.1667, 0.6667, 0.483], ["C", 0.3333, 0.0, 0.483], ["C", 0.1667, 0.1667, 0.483], ["C", 0.3333, 0.5, 0.483], ["C", 0.5, 0.8333, 0.483], ["C", 0.5, 0.3333, 0.483], ["C", 0.6667, 0.6667, 0.483], ["C", 0.8333, 0.0, 0.483], ["C", 0.6667, 0.1667, 0.483], ["C", 0.8333, 0.5, 0.483], ["C", 0.0, 0.8333, 0.483], ["C", 0.0, 0.3333, 0.483], ["Si", 0.1667, 0.6667, 0.4411], ["Si", 0.3333, 0.0, 0.4411], ["Si", 0.1667, 0.1667, 0.4411], ["Si", 0.3333, 0.5, 0.4411], ["Si", 0.5, 0.8333, 0.4411], ["Si", 0.5, 0.3333, 0.4411], ["Si", 0.6667, 0.6667, 0.4411], ["Si", 0.8333, 0.0, 0.4411], ["Si", 0.6667, 0.1667, 0.4411], ["Si", 0.8333, 0.5, 0.4411], ["Si", 0.0, 0.8333, 0.4411], ["Si", 0.0, 0.3333, 0.4411], ["C", 1.0, 0.5, 0.4272], ["C", 0.1667, 0.8333, 0.4272], ["C", 0.0, 0.0, 0.4272], ["C", 0.1667, 0.3333, 0.4272], ["C", 0.3333, 0.6667, 0.4272], ["C", 0.3333, 0.1667, 0.4272], ["C", 0.5, 0.5, 0.4272], ["C", 0.6667, 0.8333, 0.4272], ["C", 0.5, 1.0, 0.4272], ["C", 0.6667, 0.3333, 0.4272], ["C", 0.8333, 0.6667, 0.4272], ["C", 0.8333, 0.1667, 0.4272], ["Si", 1.0, 0.5, 0.3851], ["Si", 0.1667, 0.8333, 0.3851], ["Si", 0.0, 0.0, 0.3851], ["Si", 0.1667, 0.3333, 0.3851], ["Si", 0.3333, 0.6667, 0.3851], ["Si", 0.3333, 0.1667, 0.3851], ["Si", 0.5, 0.5, 0.3851], ["Si", 0.6667, 0.8333, 0.3851], ["Si", 0.5, 1.0, 0.3851], ["Si", 0.6667, 0.3333, 0.3851], ["Si", 0.8333, 0.6667, 0.3851], ["Si", 0.8333, 0.1667, 0.3851], ["C", 0.1667, 0.6667, 0.3711], ["C", 0.3333, 0.0, 0.3711], ["C", 0.1667, 0.1667, 0.3711], ["C", 0.3333, 0.5, 0.3711], ["C", 0.5, 0.8333, 0.3711], ["C", 0.5, 0.3333, 0.3711], ["C", 0.6667, 0.6667, 0.3711], ["C", 0.8333, 0.0, 0.3711], ["C", 0.6667, 0.1667, 0.3711], ["C", 0.8333, 0.5, 0.3711], ["C", 0.0, 0.8333, 0.3711], ["C", 0.0, 0.3333, 0.3711], ["H", 0.1667, 0.6667, 0.3473], ["H", 0.3333, 0.0, 0.3473], ["H", 0.1667, 0.1667, 0.3473], ["H", 0.3333, 0.5, 0.3473], ["H", 0.5, 0.8333, 0.3473], ["H", 0.5, 0.3333, 0.3473], ["H", 0.6667, 0.6667, 0.3473], ["H", 0.8333, 0.0, 0.3473], ["H", 0.6667, 0.1667, 0.3473], ["H", 0.8333, 0.5, 0.3473], ["H", 0.0, 0.8333, 0.3473], ["H", 0.0, 0.3333, 0.3473], ["Si", 0.9979, 0.5006, 0.0011], ["Si", 0.1619, 0.8325, 0.9999], ["Si", 0.9987, 0.0031, 0.0], ["Si", 0.1641, 0.3325, 0.0011], ["Si", 0.3308, 0.6655, 0.9991], ["Si", 0.3337, 0.1642, 0.9987], ["Si", 0.5017, 0.5028, 0.9983], ["Si", 0.6698, 0.8318, 0.0006], ["Si", 0.4985, 0.9996, 0.9996], ["Si", 0.6694, 0.3343, 0.9996], ["Si", 0.8305, 0.665, 0.0003], ["Si", 0.8281, 0.1654, 0.0022], ["C", 0.1651, 0.6668, 0.0139], ["C", 0.3311, 0.9976, 0.0136], ["C", 0.1684, 0.168, 0.0135], ["C", 0.3324, 0.499, 0.013], ["C", 0.4993, 0.832, 0.0126], ["C", 0.5009, 0.3338, 0.012], ["C", 0.6661, 0.6644, 0.015], ["C", 0.8326, 0.0017, 0.0149], ["C", 0.6641, 0.1672, 0.0145], ["C", 0.833, 0.5004, 0.0141], ["C", 0.9961, 0.8341, 0.0134], ["C", 0.9976, 0.3332, 0.0145], ["Si", 0.1666, 0.6669, 0.0558], ["Si", 0.3329, 0.9994, 0.0555], ["Si", 0.1674, 0.1671, 0.0557], ["Si", 0.3335, 0.4997, 0.0555], ["Si", 0.4994, 0.8327, 0.0553], ["Si", 0.5004, 0.3335, 0.055], ["Si", 0.6666, 0.6659, 0.0561], ["Si", 0.8331, 0.0, 0.0563], ["Si", 0.6659, 0.1667, 0.0562], ["Si", 0.8331, 0.5001, 0.0561], ["Si", 0.9988, 0.8335, 0.0557], ["Si", 0.9996, 0.3334, 0.0564], ["C", 0.1667, 0.5, 0.0698], ["C", 0.3333, 0.8333, 0.0698], ["C", 0.1667, 1.0, 0.0698], ["C", 0.3333, 0.3333, 0.0698], ["C", 0.5, 0.6667, 0.0698], ["C", 0.5, 0.1667, 0.0698], ["C", 0.6667, 0.5, 0.0698], ["C", 0.8333, 0.8333, 0.0698], ["C", 0.6667, 1.0, 0.0698], ["C", 0.8333, 0.3333, 0.0698], ["C", 0.0, 0.6667, 0.0698], ["C", 0.0, 0.1667, 0.0698], ["Si", 0.1667, 0.5, 0.1119], ["Si", 0.3333, 0.8333, 0.1119], ["Si", 0.1667, 1.0, 0.1119], ["Si", 0.3333, 0.3333, 0.1119], ["Si", 0.5, 0.6667, 0.1119], ["Si", 0.5, 0.1667, 0.1119], ["Si", 0.6667, 0.5, 0.1119], ["Si", 0.8333, 0.8333, 0.1119], ["Si", 0.6667, 1.0, 0.1119], ["Si", 0.8333, 0.3333, 0.1119], ["Si", 0.0, 0.6667, 0.1119], ["Si", 0.0, 0.1667, 0.1119], ["C", 0.1667, 0.6667, 0.1259], ["C", 0.3333, 0.0, 0.1259], ["C", 0.1667, 0.1667, 0.1259], ["C", 0.3333, 0.5, 0.1259], ["C", 0.5, 0.8333, 0.1259], ["C", 0.5, 0.3333, 0.1259], ["C", 0.6667, 0.6667, 0.1259], ["C", 0.8333, 0.0, 0.1259], ["C", 0.6667, 0.1667, 0.1259], ["C", 0.8333, 0.5, 0.1259], ["C", 0.0, 0.8333, 0.1259], ["C", 0.0, 0.3333, 0.1259], ["Si", 0.1667, 0.6667, 0.1679], ["Si", 0.3333, 0.0, 0.1679], ["Si", 0.1667, 0.1667, 0.1679], ["Si", 0.3333, 0.5, 0.1679], ["Si", 0.5, 0.8333, 0.1679], ["Si", 0.5, 0.3333, 0.1679], ["Si", 0.6667, 0.6667, 0.1679], ["Si", 0.8333, 0.0, 0.1679], ["Si", 0.6667, 0.1667, 0.1679], ["Si", 0.8333, 0.5, 0.1679], ["Si", 0.0, 0.8333, 0.1679], ["Si", 0.0, 0.3333, 0.1679], ["C", 1.0, 0.5, 0.1817], ["C", 0.1667, 0.8333, 0.1817], ["C", 0.0, 0.0, 0.1817], ["C", 0.1667, 0.3333, 0.1817], ["C", 0.3333, 0.6667, 0.1817], ["C", 0.3333, 0.1667, 0.1817], ["C", 0.5, 0.5, 0.1817], ["C", 0.6667, 0.8333, 0.1817], ["C", 0.5, 1.0, 0.1817], ["C", 0.6667, 0.3333, 0.1817], ["C", 0.8333, 0.6667, 0.1817], ["C", 0.8333, 0.1667, 0.1817], ["Si", 1.0, 0.5, 0.2238], ["Si", 0.1667, 0.8333, 0.2238], ["Si", 0.0, 0.0, 0.2238], ["Si", 0.1667, 0.3333, 0.2238], ["Si", 0.3333, 0.6667, 0.2238], ["Si", 0.3333, 0.1667, 0.2238], ["Si", 0.5, 0.5, 0.2238], ["Si", 0.6667, 0.8333, 0.2238], ["Si", 0.5, 1.0, 0.2238], ["Si", 0.6667, 0.3333, 0.2238], ["Si", 0.8333, 0.6667, 0.2238], ["Si", 0.8333, 0.1667, 0.2238], ["C", 0.1667, 0.6667, 0.2378], ["C", 0.3333, 0.0, 0.2378], ["C", 0.1667, 0.1667, 0.2378], ["C", 0.3333, 0.5, 0.2378], ["C", 0.5, 0.8333, 0.2378], ["C", 0.5, 0.3333, 0.2378], ["C", 0.6667, 0.6667, 0.2378], ["C", 0.8333, 0.0, 0.2378], ["C", 0.6667, 0.1667, 0.2378], ["C", 0.8333, 0.5, 0.2378], ["C", 0.0, 0.8333, 0.2378], ["C", 0.0, 0.3333, 0.2378], ["H", 0.1667, 0.6667, 0.2616], ["H", 0.3333, 0.0, 0.2616], ["H", 0.1667, 0.1667, 0.2616], ["H", 0.3333, 0.5, 0.2616], ["H", 0.5, 0.8333, 0.2616], ["H", 0.5, 0.3333, 0.2616], ["H", 0.6667, 0.6667, 0.2616], ["H", 0.8333, 0.0, 0.2616], ["H", 0.6667, 0.1667, 0.2616], ["H", 0.8333, 0.5, 0.2616], ["H", 0.0, 0.8333, 0.2616], ["H", 0.0, 0.3333, 0.2616], ["O", 0.4111, 0.0237, 0.6993], ["O", 0.8893, 0.6895, 0.7651], ["O", 0.274, 0.187, 0.9063], ["O", 0.6026, 0.5182, 0.7499], ["O", 0.7584, 0.8473, 0.7501], ["O", 0.9606, 0.4594, 0.7991], ["O", 0.6245, 0.2958, 0.8549], ["O", 0.8247, 0.1671, 0.9644], ["O", 0.9988, 0.8931, 0.9091], ["Nb", 0.3413, 0.6255, 0.8579], ["Al", 0.0915, 0.8211, 0.9288], ["O", 0.0098, 0.0113, 0.6444], ["Nb", 0.087, 0.0819, 0.8943], ["O", 0.831, 0.721, 0.8519], ["O", 0.9932, 0.2882, 0.6931], ["Al", 0.8617, 0.7459, 0.8113], ["O", 0.3342, 0.1561, 0.9631], ["Al", 0.6716, 0.224, 0.8868], ["Al", 0.9241, 0.8545, 0.6727], ["O", 0.4869, 0.5813, 0.8669], ["O", 0.1761, 0.8186, 0.642], ["O", 0.6084, 0.0565, 0.7482], ["Al", 0.548, 0.1279, 0.7744], ["Al", 0.7637, 0.687, 0.7389], ["Al", 0.8197, 0.9772, 0.7782], ["O", 0.2758, 0.2822, 0.749], ["O", 0.9866, 0.4856, 0.6455], ["O", 0.0611, 0.779, 0.8109], ["O", 0.6615, 0.2246, 0.8045], ["Al", 0.0011, 0.1648, 0.6658], ["O", 0.4387, 0.7028, 0.7616], ["Al", 0.5403, 0.7613, 0.7943], ["O", 0.6469, 0.7778, 0.9128], ["O", 0.9128, 0.1663, 0.8296], ["Al", 0.3429, 0.5083, 0.6619], ["O", 0.7218, 0.8909, 0.8642], ["O", 0.1331, 0.3317, 0.9633], ["O", 0.1761, 0.3313, 0.6474], ["Al", 0.4607, 0.3509, 0.7345], ["O", 0.8249, 0.3839, 0.9075], ["O", 0.8178, 0.6424, 0.9628], ["O", 0.1504, 0.4431, 0.7415], ["Al", 0.5834, 0.0405, 0.7109], ["O", 0.9267, 0.1149, 0.7511], ["O", 0.1757, 0.6916, 0.8691], ["Al", 0.2302, 0.9448, 0.8155], ["O", 0.3303, 0.9917, 0.851], ["O", 0.624, 0.0656, 0.8566], ["O", 0.1118, 0.2816, 0.7957], ["Al", 0.0046, 0.6333, 0.7831], ["O", 0.4814, 0.4916, 0.6447], ["Al", 0.6257, 0.916, 0.8947], ["O", 0.4794, 0.3134, 0.698], ["O", 0.5439, 0.1914, 0.9157], ["Al", 0.7712, 0.3862, 0.825], ["O", 0.5183, 0.5238, 0.9625], ["Nb", 0.0151, 0.5121, 0.8864], ["Nb", 0.2705, 0.6367, 0.7392], ["Al", 0.8194, 0.9782, 0.7208], ["O", 0.4349, 0.8118, 0.8843], ["O", 0.4459, 0.3813, 0.8045], ["O", 0.6609, 0.8171, 0.6478], ["O", 0.7636, 0.7427, 0.7003], ["Al", 0.6062, 0.7494, 0.684], ["O", 0.1402, 0.4787, 0.9093], ["Al", 0.056, 0.114, 0.8177], ["O", 0.1415, 0.8232, 0.9645], ["O", 0.6474, 0.9208, 0.7025], ["O", 0.9949, 0.4971, 0.9632], ["O", 0.0827, 0.8653, 0.6924], ["Al", 0.1565, 0.5004, 0.9482], ["O", 0.0006, 0.0279, 0.9642], ["Al", 0.3077, 0.8732, 0.8802], ["O", 0.4829, 0.0155, 0.6466], ["Nb", 0.5068, 0.2031, 0.6697], ["O", 0.4102, 0.0154, 0.8005], ["O", 0.3496, 0.1695, 0.6446], ["O", 0.9172, 0.9394, 0.8044], ["O", 0.319, 0.6425, 0.6447], ["O", 0.1677, 0.6922, 0.7626], ["Al", 0.5199, 0.1216, 0.8342], ["O", 0.3069, 0.6446, 0.9632], ["Al", 0.658, 0.1569, 0.944], ["O", 0.0927, 0.0876, 0.854], ["Al", 0.9764, 0.1625, 0.949], ["O", 0.468, 0.2239, 0.7594], ["O", 0.1724, 0.4571, 0.8471], ["Al", 0.8365, 0.5026, 0.9403], ["O", 0.9954, 0.6383, 0.9156], ["Nb", 0.2414, 0.8606, 0.6803], ["O", 0.7011, 0.3372, 0.9624], ["O", 0.6927, 0.8242, 0.9657], ["Al", 0.1053, 0.2741, 0.7559], ["Al", 0.6651, 0.6731, 0.9446], ["O", 0.2526, 0.7189, 0.7023], ["O", 0.7104, 0.585, 0.9114], ["Al", 0.335, 0.2358, 0.7832], ["Al", 0.3678, 0.1214, 0.9278], ["O", 0.7645, 0.5342, 0.81], ["O", 0.858, 0.1702, 0.6453], ["O", 0.9001, 0.4908, 0.7057], ["O", 0.8617, 0.7102, 0.6463], ["O", 0.4336, 0.6013, 0.6952], ["Nb", 0.8803, 0.3655, 0.6789], ["O", 0.269, 0.9326, 0.9131], ["O", 0.6564, 0.6918, 0.8012], ["O", 0.9454, 0.0198, 0.6931], ["O", 0.4069, 0.7133, 0.8227], ["O", 0.6781, 0.204, 0.6912], ["Al", 0.6076, 0.5133, 0.7912], ["Al", 0.023, 0.3591, 0.8206], ["O", 0.9899, 0.1691, 0.9107], ["O", 0.6687, 0.3351, 0.6454], ["O", 0.6696, 0.9478, 0.8011], ["O", 0.2019, 0.0866, 0.8022], ["Nb", 0.6906, 0.6854, 0.8792], ["Al", 0.7407, 0.0201, 0.8374], ["O", 0.9091, 0.4022, 0.8522], ["O", 0.6983, 0.0878, 0.9106], ["O", 0.5149, 0.0199, 0.9638]]}, "definitions": "The barrier for holes is the channel's valence edge less the insulator's, and that for electrons is the insulator's conduction edge less the channel's. By our own rule, the glass's valence edge passes over one filled level for every 20 anions, which in oxides usually puts it 0.2 to 0.7 eV under the highest, and with nitrogen can put it further. Its conduction edge passes over up to as many empty levels that are spread over fewer than ten atoms.", "run_times": ["r²SCAN and HSE06 on the channel's crystal (8 atoms): 8 s on 16 vCPUs (Intel Xeon).", "melt, quench and vibrations of the glass with PET-MAD, 6 runs (119 atoms): 934 to 1,156 s each on 4 vCPUs (Intel Xeon).", "r²SCAN relaxation of the glass in the DFT code, 6 runs (119 atoms): 106 to 622 s each on 16 vCPUs (AMD EPYC, Intel Xeon).", "levels of the glass in the DFT code, once with HSE06 and twice with dielectric-dependent PBE0, 6 runs (119 atoms): 239 to 442 s each on 16 vCPUs (AMD EPYC, Intel Xeon).", "melt and quench of the insulator on the channel with PET-MAD, 10 runs (288 atoms): 848 to 2,480 s each on 16 vCPUs (AMD EPYC, Intel Xeon).", "r²SCAN relaxation of the stack in the DFT code, 10 runs (384 atoms): 169 to 578 s each on 16 vCPUs (Intel Xeon)."]}